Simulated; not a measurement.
{"formula": "GdI2", "space_group": "P6_3/mmc", "property": "magnetocrystalline anisotropy and orbital moments", "method": {"name": "r²SCAN with spin–orbit coupling, in the projected form, by second variation, and then self-consistently", "program": "dft", "known_error": "Our tests hardly cover such a crystal, and so don't give its error. r²SCAN has no unique form for spins that can tilt. On 60 random magnets with small cells, in the DFT code but with older PAW data and coarser k-meshes, the spin–orbit part in its multicollinear form, which we trust less, differed from the projected form's by a median of 21%, and had the other sign for 6."}, "notes": ["These values belong to the calculated collinear order, which may well not be the real one, and another order would have others.", "A half-filled f shell has next to no orbital moment, so its own anisotropy is small. In our tests on gadolinium and on compounds of it and of europium, the results that passed our checks missed the measured anisotropy by up to 0.4 meV for each such atom in insulators, in r²SCAN, and by up to 1.8 in metals, in PBEsol.", "The anisotropy is for 0 K, and includes the dipolar energy. We haven't tested the orbital moments against measurements.", "The remaining notes are on the crystal's structure and ground state.", "With spin–orbit coupling a gap in r²SCAN+rVV10 is usually too narrow, so it needn't be nearer the real one than the gap without.", "r²SCAN+rVV10 can choose the wrong magnetic order, or give one to a crystal that really has none."], "caution": "The crystal's structure or ground state is in some doubt; see the notes after the results.", "structure": {"cell": {"a": 4.085, "c": 15.13}, "sites": [["Gd", "2b", 0, 0, 0.25], ["I", "4f", "1/3", "2/3", 0.1145]], "relaxed_in": "r²SCAN+rVV10", "starting_structure": "a calculated one, made by putting other elements into a structure from the Materials Project or the Crystallography Open Database and relaxing it with the learned potential PET-OMat"}, "values": {"anisotropy_constant_MJ_per_m3": -1.65, "anisotropy_energy_meV_per_magnetic_atom": -1.1, "easy_plane_at_right_angles_to": "c", "direction_is_clear_of_the_known_error": null, "orbital_moments_μB": {"spins along c": {"Gd": -0.033, "I": 0.004}, "spins along a": {"Gd": -0.016, "I": 0.003}}}, "ground_state": {"method": "r²SCAN+rVV10", "program": "dft", "energy_above_hull_meV_per_atom": 0, "magnetic_order": "antiferromagnetic", "kind_of_order_is_decided_in_this_method": false}, "notes_on_the_results": {"notes": ["In the calculated order, spins are parallel out to 7.08 Å, and opposed in all of the Gd–Gd pairs at 7.57 Å and in none at 8.17 Å. The real crystal's pattern can be another.", "These values may be far off, even in sign, since it is an insulator whose Gd has 7.4 μB, and so an unpaired d electron beside its half-filled f shell.", "Spin–orbit coupling is added to the collinear state by second variation, and then self-consistently. In r²SCAN the spin moments within atomic spheres are Gd ±7.41 μB. Without spin–orbit coupling, and on a rough k-mesh, the gap is about 0.7 eV. With the coupling, the narrowest in the self-consistent runs is 0.57 eV.", "The spins come out lying in the plane at right angles to c. Along c they cost 1.13 meV per magnetic atom more, so K = −1.65 MJ/m³.", "In meV per magnetic atom, the energy along a less that along c is made of −0.75 from spin–orbit coupling in second variation, +0.04 from making it self-consistent and −0.42 from the dipolar fields between the atoms (without a sample's shape). Half the change in each element's spin–orbit energy is Gd −0.25, I −0.46. That splits what two elements cause together equally between them, and would add up to the first part if second order were exact.", "Orbital moments are means over a site's atoms, projected on orthogonalised (Löwdin) atomic orbitals, in second variation, and positive where parallel to the atom's spin.", "The dipolar part is summed over the spin density of the run without spin–orbit coupling. It leaves out each atom's field on itself, taking an atom to be all the points that lie nearest to it. With touching spheres as the atoms, it would be −0.44 meV per magnetic atom, in place of −0.42.", "In its projected form, r²SCAN sees the spin density only along the direction that is being tested, so a tilt of the spins away from that direction has no exchange field.", "The finest k-mesh has 784 points, with a smearing of 0.05 eV. The directions are compared by their free energies at that smearing. The PAW data and the cutoff, of 429 eV, are the defaults of the DFT code.", "The remaining notes are on the crystal's structure and ground state.", "The magnetic order is undecided, since the lowest states are too close to rank with confidence.", "The gap depends on the order: in r²SCAN+rVV10 and on the same k-points, another state, with a net moment of 8.0 μB per formula unit, has a gap that is 0.29 eV narrower.", "At its size, the gap in r²SCAN+rVV10 is typically 20 to 40% too narrow, by our tests, and can be under half the real one."]}, "run_times": {"this_property": ["r²SCAN single point (6 atoms, 98 k-points, spin-polarised): 6 s on 16 vCPUs (Intel Xeon).", "NumPy and SciPy, dipolar sum over the spin density: 2 s on 16 vCPUs (Intel Xeon).", "r²SCAN single point with force-theorem magnetic anisotropy, continued from the converged state, 2 runs (6 atoms, 98 k-points, spin-polarised): 11 s and 26 s (784-point k-mesh for the non-self-consistent bands) on 16 vCPUs (Intel Xeon).", "r²SCAN+SOC single point, 2 runs (6 atoms, 784 k-points, non-collinear): 52 to 91 s each on 16 vCPUs (Intel Xeon).", "Together these used 50 vCPU-minutes."]}}